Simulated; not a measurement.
{"film": "amorphous Ga–Zn oxide (Ga:Zn = 2:1)", "defect": "an oxygen vacancy", "method": "Plane-wave PAW DFT in VASP 6.6.1, with the potentials In_d, Ga_d_GW, Zn, O and H, at 450 eV, in a periodic amorphous cell of about 72 metal atoms, made self-consistent at the one k-point (¼, ¼, ¼). Each run begins with a rough one in PBEsol, which in a charged cell gives a BRMIX warning, as it starts from neutral atoms. Every run is a single point at a structure that r²SCAN relaxed in our DFT code, in a cell that a learned potential had quenched. A defect's structure is a minimum from a search about one site. It needn't be the lowest there, nor its charge the stable one. The cell has one defect for about 100 O, and a uniform background cancels any charge. Its O are matched to the perfect film's by the least movement, which also names any vacant site, and a distance from the defect is from the nearest of that site and its H. r²SCAN and LAK are meta-GGAs, and HSE06 is a screened hybrid. A quadrupole coupling, as NMR sees it, is C_Q = eQV_zz/h, where V_zz is the largest principal value in size of the electric field gradient at the nucleus, with the atoms at rest and no spin. η is that tensor's asymmetry, from 0 to 1, and near 1 the sign of C_Q means little. Q is 2.85783 for ²H, −25.58 for ¹⁷O, 772 for ¹¹⁵In, 107 for ⁷¹Ga and 122 for ⁶⁷Zn, in mb (Pyykkö, Mol. Phys. 116, 1328, 2018), the last good to 8%. The cores are frozen, so their polarisation is left out. The atoms described are any H, any hydroxyl's O, the nearest metal to any H on metal and, where electrons are trapped, the nearby metal or pair of metals whose spheres gain most s electrons in r²SCAN. Beside an H, those must also match the metals that hold the electrons in our DFT code. If that leaves no O or no metal, the most changed one is added, which is that within 4 Å whose 1s level the defect moves most, up or down. In, Ga and Zn count as bonded to O within 2.65, 2.35 and 2.5 Å, and to H within 2.45, 2.2 and 2.25, and H to O within 1.3.", "film's_making": "The film is modelled by 8 cubic, periodic and stoichiometric cells of 168 atoms, with no surface and no hydrogen of their own. A learned potential cooled each from a melt, at 10 K/ps from 1,900 to 700 K, at no pressure. r²SCAN relaxed the cells to zero pressure, though a cube keeps a shear stress of about 1 GPa, and aged them: it put a vacancy (neutral, and +2) or a proton at each O, or a hydride beside each metal atom, relaxed, undid that and relaxed again, and kept any form that was over 0.04 eV lower with no O–O or metal–metal bond. A wider search can still find lower ones. A sputtered or ALD film isn't made so, and its structure may differ.", "known_errors": "Against PySCF's r²SCAN with all electrons in 11 small molecules, the gradients at In, Ga and Zn were on average 10 to 12% too small with the usual potentials, and 2 to 4% with semicore ones, which free the next s and p shells. With either they were about 4% too small at O, and 3% too large at H. In four cells of amorphous InGaZnO₄, semicore potentials raised In's by 10%, Ga's by 9% and Zn's by 4%. No value here is corrected for that. In five defects' cells with the usual potentials, a cutoff of 600 eV or four k-points moved an element's in r²SCAN by under 1% on average. No larger cell was tried, and no second code has repeated a film.", "lab_check": "Against seven measured couplings of Zn, Ga and O in crystalline oxides and hydroxides, r²SCAN's median miss was 20%, which misses our bar of 15%, LAK's 20% and HSE06's 18%. r²SCAN's were 20 to 26% too small at three Ga, 43% at the one Zn, and up to 17% too large at three O. With semicore potentials, which we tried afterwards, its median miss was 18%. We found none at In or H, or in a film.", "series": "Quadrupole couplings: oxygen vacancies in amorphous Ga–Zn oxide (Ga:Zn = 2:1)", "cell": {"name": "cell 8, site 138", "atoms_with_no_defect": "Ga48 Zn24 O96", "side_Å": 12.94, "film's_density_g/cm³": 5.08}, "charge": "+2", "metals_about_the_vacant_site_in_the_perfect_film": "Ga2Zn2", "atoms_within_4_Å_of_the_defect_or_described_below,_by_their_numbers_in_this_cell,_xyz_in_Å": "the vacant site: 0.00 0.00 0.00; Ga 2: 0.00 -0.70 -1.99; Zn 48: -2.09 0.74 0.05; O 148: -1.39 0.40 -1.72; O 103: 1.17 -1.72 -0.94; O 113: -1.72 -0.45 1.54; Ga 13: -0.31 -1.62 1.79; O 162: 1.23 -1.05 2.63; O 157: -0.54 -3.01 0.63; O 105: 3.10 0.22 -0.36; O 117: 0.36 1.73 2.59; O 85: 1.37 0.06 -3.03; Ga 17: 2.92 -1.33 -1.34; O 160: -0.72 -2.38 -2.46; Zn 68: 2.83 2.10 -0.04; Ga 12: 0.16 -3.40 -1.03; O 143: 1.36 3.28 0.31; O 122: -2.44 2.55 0.61; Zn 64: 1.96 0.80 3.02; O 73: -0.82 3.49 -1.69", "about_this_form": ["The perfect film here is a lower form of the cell, to which the search for this defect led.", "The film doesn't go back once this defect is undone, so its changes include a lasting rearrangement."], "nuclei": [{"nucleus": "¹⁷O of atom 117", "is": "the most changed O within 4 Å", "neighbours_(and_how_many_O_each_metal_has)": "Ga at 1.81 Å (4 O), Zn at 1.90 Å (4 O), Zn at 1.90 Å (4 O)", "from_the_defect_Å": 3.13, "in_the_perfect_film": "Ga at 1.86 Å (4 O), Zn at 2.00 Å (4 O), Zn at 2.01 Å (4 O), Zn at 2.15 Å (4 O)", "moved_from_there_Å": 0.22, "in_the_perfect_film_in_r²SCAN": {"C_Q_MHz": 1.77, "η": 0.56}, "C_Q_MHz": {"r²SCAN": 3.98, "LAK": 3.62, "HSE06": 4.15}, "η": {"r²SCAN": 0.51, "LAK": 0.53, "HSE06": 0.51}}, {"nucleus": "⁷¹Ga of atom 2", "is": "the most changed metal within 4 Å", "neighbours": "O at 1.80, 1.87, 1.88 and 1.88 Å; nearest metal Ga at 2.87 Å", "from_the_defect_Å": 2.11, "in_the_perfect_film": "O at 1.83, 1.94, 1.94, 1.96 and 2.00 Å; nearest metal Ga at 2.89 Å", "moved_from_there_Å": 0.19, "in_the_perfect_film_in_r²SCAN": {"C_Q_MHz": -23.9, "η": 0.55}, "C_Q_MHz": {"r²SCAN": 29.0, "LAK": 28.8, "HSE06": 29.8}, "η": {"r²SCAN": 0.78, "LAK": 0.79, "HSE06": 0.81}}], "other_atoms_within_4_Å": {"columns": "the atom (and its neighbours), its distance from the defect in Å, C_Q in MHz in the perfect film in r²SCAN, the same here in r²SCAN, LAK and HSE06, and η here in r²SCAN", "rows": ["Zn 48 (4 O) 2.21 -25.7 29.6 30.2 30.1 0.10", "O 148 (GaZn2) 2.25 5.27 6.46 6.03 6.61 0.33", "O 103 (Ga3) 2.28 4.55 4.20 3.89 4.38 0.49", "O 113 (GaZn2, was Ga2Zn2) 2.35 1.84 4.06 3.82 -4.19 0.99", "Ga 13 (4 O, was 5 O) 2.43 25.5 26.1 26.3 27.2 0.36", "O 162 (Ga2Zn) 3.09 5.18 -4.75 -4.50 -4.92 0.95", "O 157 (Ga2Zn) 3.12 5.34 5.35 4.95 5.57 0.56", "O 105 (Ga2Zn) 3.13 4.93 5.82 5.48 5.97 0.23", "O 85 (Ga3) 3.33 5.26 5.85 5.58 6.00 0.54", "Ga 17 (4 O) 3.48 13.1 13.5 13.5 13.8 0.72", "O 160 (Ga3) 3.49 4.51 4.74 4.33 4.97 0.16", "Zn 68 (4 O) 3.52 39.4 25.1 25.5 25.5 0.70", "Ga 12 (5 O) 3.56 8.3 -5.0 -4.9 -5.2 0.30", "O 143 (Ga2Zn) 3.56 5.84 6.22 5.77 6.43 0.69", "O 122 (Ga2Zn) 3.59 5.19 5.26 4.88 5.47 0.10", "Zn 64 (4 O) 3.69 -14.0 14.5 14.7 14.9 0.43", "O 73 (Ga3) 3.96 5.22 5.20 4.92 5.33 0.52"]}, "run_times": ["r²SCAN ground state, with core levels and field gradients, in VASP, 2 runs (167 to 168 atoms): 457 to 559 s each on 16 vCPUs (AMD EPYC).", "LAK ground state, with core levels and field gradients, in VASP (167 atoms): 613 s on 16 vCPUs (AMD EPYC).", "HSE06 ground state, with core levels and field gradients, in VASP (167 atoms): 2,497 s on 16 vCPUs (AMD EPYC)."]}